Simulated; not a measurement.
{"formula": "SrFeO3", "space_group": "P2_1/m", "property": "relaxed structure and formation energy", "method": {"name": "r²SCAN+U (U = 2.5 eV on Fe)", "program": "dft", "known_error": "On oxides and halides with a U in our tests, it missed measured formation enthalpies by 0.03 eV per atom and volumes by 1% on average. Its competing phases and elements may have used any of our builds. Put on one zero, their energies agreed within 0.13 meV per atom in nine of ten, but about one magnetic run in fifty ended in another state."}, "notes": ["A learned potential took the relaxation's first steps, and DFT finished it. No distortion of lower symmetry was looked for, except any that an order of spins or orbitals brings, so the crystal may be unstable against one.", "The hull is built from a list of measured and predicted phases of these elements, in the same method. Most of those were relaxed by a learned potential and then loosely by DFT, which in a few left the potential's cell as it was.", "The energies of the metals with a U, and of O₂, F₂ and Cl₂, each have a shift that is fitted to measured formation enthalpies.", "A label such as O1 counts that element's sites, in the structure's order.", "The formation energy is relative to fcc Sr (ferromagnetic in r²SCAN, unlike the real metal; the moments lower that metal by about 8 meV per Sr atom), Fe's fitted energy and O₂'s fitted energy.", "In our tests on oxides, the gap in r²SCAN with a U missed measured ones by 0.5 eV on average, and was about as often too wide as too narrow.", "r²SCAN+U can choose the wrong magnetic order, or give one to a crystal that really has none."], "caution": "Some of these results are doubtful; see the notes after them.", "values": {"formation_energy_eV_per_atom": -2.102, "energy_above_hull_meV_per_atom": 135, "band_gap_eV": 0.53, "gap_is_direct": false, "least_direct_gap_eV": 0.89, "density_g_per_cm3": 4.3, "volume_Å3_per_atom": 14.77, "magnetic_order": "antiferromagnetic", "kind_of_order_is_decided_in_this_method": true, "net_moment_μB_per_formula_unit": 0.0, "dimensions_of_bonding": 3, "is_polar": false, "nearest_neighbours_Å": {"Fe–O": 1.76, "Sr–O": 2.49}, "neighbours": {"Sr": "7 O at 2.49 to 2.74 Å", "Fe": "5 O at 1.76 to 2.05 Å [distorted FeO₅ trigonal bipyramid]", "O1": "1 Fe at 1.77 Å and 3 Sr (1 at 2.50 and 2 at 2.52 Å)", "O2": "3 Fe (2 at 1.94 and 1 at 2.05 Å) and 1 Sr at 2.74 Å", "O3": "1 Fe at 1.76 Å and 3 Sr (2 at 2.49 and 1 at 2.63 Å)"}, "shortest_distances_of_other_pairs_Å": {"Fe–Fe": 3.09, "Sr–Fe": 3.42, "Sr–Sr": 3.8}, "lowest_mixture_of_other_formulas": [{"formula": "Sr16Fe16O47", "space_group": "I4/mmm", "share_of_atoms": 0.988, "formation_energy_eV_per_atom": -2.255, "structure_is_from": "the Materials Project"}, {"formula": "O2", "share_of_atoms": 0.013}], "energy_above_that_mixture_meV_per_atom": 125}, "measured": ["Measured on SrFeO3 (Pm-3m): band gap 0.0 eV (film, ellipsometry).", "Measured on SrFeO3 (perovskite, Pm-3m): density 5.488 g/cm³ (from unit-cell volume).", "Measured on SrFeO3 (Pm-3m): saturation moment per atom 0.7 μB (in a saturating field, 4 K, pulsed-field magnetization along [111])."], "structure": {"cell": {"a": 6.062, "b": 3.799, "c": 6.856, "beta": 110.68}, "sites": [["Sr", "2e", -0.0003, 0.25, 0.2528], ["Fe", "2e", 0.4959, 0.25, 0.8214], ["O", "2e", 0.2043, 0.25, 0.6394], ["O", "2e", 0.518, 0.25, 0.1268], ["O", "2e", 0.7943, 0.25, 0.8452]], "relaxed_in": "r²SCAN+U (U = 2.5 eV on Fe)", "before_relaxation": {"source": "a calculated one from the Alexandria database", "space_group": "P2_1/m", "cell": {"a": 6.096, "b": 3.908, "c": 6.936, "beta": 110.57}, "sites": [["Sr", "2e", 0.0032, 0.25, 0.2541], ["Fe", "2e", 0.4955, 0.25, 0.8244], ["O", "2e", 0.2007, 0.25, 0.6393], ["O", "2e", 0.5212, 0.25, 0.124], ["O", "2e", 0.7958, 0.25, 0.841]]}}, "notes_on_the_results": {"notes": ["Through its 7 O, Sr shares edges with 6 Sr and 3 Fe, and corners with 3 Fe. Through its 5 O, Fe shares edges with 3 Sr and 2 Fe, and corners with 3 Sr and 2 Fe (Fe–O–Fe 157°).", "The crystal lies 135 meV per atom above another structure of this formula, one from the Materials Project in space group Pm-3m. That structure has a formation energy of −2.236 eV per atom and 11.4 Å³ per atom, and is listed with 5 atoms in its primitive cell. On its own mesh of k-points, that structure's gap is zero in r²SCAN+U (a full calculation may find another magnetic order, and a gap that differs by about 1 eV).", "Occupations of the d shells' natural orbitals, out of 1 for each spin, with U = 2.5 eV on Fe: Fe, majority 0.99 × 3, 0.98, 0.70 and minority 0.35, 0.29, 0.24, 0.22, 0.11.", "The electrons with a U may settle in several states, and this is the lowest that a search found in this cell.", "The band gap is indirect, from a point near k = (0.57, 0.5, −0.37) to the zone-boundary point k = (0.5, 0, 0). The least direct gap lies at a point near k = (0.3, 0, −0.56). Here k is in the reciprocal axes of the conventional cell."]}, "run_times": {"relaxation_and_ground_state": ["The learned potential PET-OMat, first guess at the structure, which DFT may not use (10 atoms): 13 s on 4 vCPUs (Intel Xeon).", "r²SCAN+U single point, 6 runs (10 atoms): from 9 s to 23 s (both of those: 60 k-points, spin-polarised) on 4 vCPUs (Intel Xeon), summing to 84 s.", "r²SCAN+U single point, 20 runs (spin-polarised): from 7 s (10 atoms, 200 k-points, light settings) to 36 s (10 atoms, 588 k-points) on 16 vCPUs (Intel Xeon), summing to 5.1 min.", "r²SCAN+U search for the lowest filling of the orbitals, 2 runs (10 atoms, 16 k-points, spin-polarised, light settings): 9 to 14 s each on 4 vCPUs (Intel Xeon).", "r²SCAN+U relaxation, 3 runs (10 atoms, 7 steps): from 21 s (270 k-points) to 25 s (120 k-points, spin-polarised) on 16 vCPUs (Intel Xeon), summing to 71 s.", "r²SCAN+U relaxation (10 atoms, 72 k-points, 2 steps): 12 s on 4 vCPUs (Intel Xeon).", "r²SCAN+U single point with band energies, 4 runs (10 atoms, 270 k-points, spin-polarised): from 9 s (bands at 20 k-points) to 78 s (bands at 253 k-points) on 16 vCPUs, summing to 2.0 min.", "Together these used 2.4 vCPU-hours."]}}